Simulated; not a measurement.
{"formula": "MnGa2Br2Cl6", "space_group": "C2/m", "property": "electric field gradients and quadrupole couplings", "method": {"name": "r²SCAN+U+rVV10 (U = 1.7 eV on Mn)", "program": "dft", "known_error": "In our tests on 74 crystals, none a known magnet or with a U, 83 quadrupole couplings lay typically 10% from the measured ones, but small ones can be far off, and in four salts with nearly degenerate d orbitals Fe's Mössbauer splittings were mostly 1.6 to 3 times too large."}, "notes": ["The gradients are for atoms at rest. Vzz is the tensor's principal value of largest size. A coupling is the size of eQVzz/h, for the isotope's tabulated quadrupole moment Q (Stone, IAEA, INDC(NDS)-0833, 2021). A site's number counts its element's sites in the structure's order.", "The gradients are those of the magnetic state, whose order, uneven filling of the orbitals or slight distortion can give a site a gradient or an asymmetry that the structure's symmetry forbids. Where it makes a site's atoms differ, the largest is given. An NQR line leaves out the hyperfine field of that order, which would split it.", "The remaining notes are on the crystal's structure and ground state.", "In our tests on five chlorides and bromides, the gap in r²SCAN with a U was up to 1.5 eV too narrow.", "r²SCAN+U+rVV10 can choose the wrong magnetic order, or give one to a crystal that really has none."], "caution": "The crystal's structure or ground state is in some doubt; see the notes after the results.", "values": {"sites": {"Mn": {"Vzz_1e21_V_per_m2": -1.38, "asymmetry": 0.54, "isotope": "55Mn", "quadrupole_coupling_size_MHz": 11.0, "highest_NQR_line_MHz": 3.15}, "Ga": {"Vzz_1e21_V_per_m2": -4.92, "asymmetry": 0.4, "isotope": "69Ga", "quadrupole_coupling_size_MHz": 20.3, "highest_NQR_line_MHz": 10.4}, "Br": {"Vzz_1e21_V_per_m2": 46.9, "asymmetry": 0.06, "isotope": "79Br", "quadrupole_coupling_size_MHz": 350, "highest_NQR_line_MHz": 175}, "Cl1": {"Vzz_1e21_V_per_m2": 17.0, "asymmetry": 0.31, "Vzz_axis": "towards a neighbouring Ga", "isotope": "35Cl", "quadrupole_coupling_size_MHz": 33.6, "highest_NQR_line_MHz": 17.1}, "Cl2": {"Vzz_1e21_V_per_m2": 14.1, "asymmetry": 0.77, "Vzz_axis": "towards a neighbouring Ga", "isotope": "35Cl", "quadrupole_coupling_size_MHz": 27.8, "highest_NQR_line_MHz": 15.2}}}, "structure": {"cell": {"a": 12.009, "b": 8.458, "c": 5.953, "beta": 94.5}, "sites": [["Mn", "2a", 0, 0, 0], ["Ga", "4i", 0.1959, 0, 0.6346], ["Br", "4i", 0.3796, 0, 0.7546], ["Cl", "4i", 0.1806, 0, 0.2624], ["Cl", "8j", 0.0973, 0.199, 0.7608]], "relaxed_in": "r²SCAN+U+rVV10 (U = 1.7 eV on Mn)", "starting_structure": "a calculated one from the Open Quantum Materials Database"}, "ground_state": {"method": "r²SCAN+U+rVV10", "program": "dft", "energy_above_hull_meV_per_atom": 1, "magnetic_order": "antiferromagnetic", "kind_of_order_is_decided_in_this_method": false}, "notes_on_the_results": {"notes": ["By Löwdin's projections, Cl1's p orbital along the axis of Vzz holds 1.63 electrons, and the two across it 1.91 each on average; Cl2's p orbital along the axis of Vzz holds 1.64 electrons, and the two across it 1.89 each on average. These counts move charge from anions to cations, so they compare only between sites with like neighbours, and to about 0.03 electron. In our tests such counts followed large changes of a gradient, but not always those of about 10%.", "The remaining notes are on the crystal's structure and ground state.", "The magnetic order is undecided, since the lowest states are too close to rank with confidence.", "The gap depends on the order: in r²SCAN+U+rVV10 and on the same k-points, another state, with a net moment of 5.0 μB per formula unit, has a gap that is 0.09 eV narrower."]}, "run_times": {"this_property": ["r²SCAN+U+rVV10 single point with electric field gradients (22 atoms, 72 k-points, spin-polarised): 81 s on 16 vCPUs (Intel Xeon).", "r²SCAN+U+rVV10 single point (22 atoms, 72 k-points, spin-polarised): 77 s on 16 vCPUs (Intel Xeon).", "Together these used 42 vCPU-minutes."]}}